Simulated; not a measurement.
{"formula": "NaSn2(PO4)3", "space_group": "R-3c", "property": "point defect", "of": {"defect": "Sn on Na's site"}, "method": {"name": "r²SCAN supercell at one k-point, searched from several starting structures in PBEsol, corrected for its size, and set against HSE06's band edges", "program": "VASP 6.6.1, with our DFT code for the band edges and the permittivity, and pydefect 0.10.1 for the correction"}, "notes": ["Charges from +3 to +1 were calculated, in a supercell of 108 atoms whose images lie 8.9 Å apart. There, at one mean-value k-point, away from Γ, VASP relaxed ten defect structures with PBEsol, and then, with r²SCAN, the best at each charge that the defect held. A relaxation stops, often at its first step in the second functional, once it is predicted to gain under 4 meV more in the first or 8 meV in the second, and that gain is counted. One that runs out of steps may have up to 50 meV left. The size correction (after Kumagai and Oba) uses a static permittivity of 6.2 to 6.7 by axis.", "The remaining notes are on the crystal's structure and ground state.", "The gap in r²SCAN is typically 20 to 30% too narrow, by our tests."], "caution": "Some of these results are doubtful; see the notes after them.", "structure": {"cell": {"a": 8.673, "c": 22.231}, "sites": [["Na", "6b", 0, 0, 0], ["Sn", "12c", 0, 0, 0.1452], ["P", "18e", 0.2926, 0, 0.25], ["O", "36f", 0.0182, 0.2053, 0.1929], ["O", "36f", 0.0222, 0.1887, 0.9146]], "relaxed_in": "r²SCAN", "starting_structure": "a calculated one from the Materials Project"}, "values": {"host_band_gap_eV": 5.36, "stable_charges": [3, 2, 1, 0], "further_charges_may_be_stable": true, "transition_levels": [{"charges": "+3/+2", "above_valence_band_eV": 0.59, "below_conduction_band_eV": 4.77}, {"charges": "+2/+1", "above_valence_band_eV": 0.73, "below_conduction_band_eV": 4.63}, {"charges": "+1/0", "above_valence_band_eV": null, "below_conduction_band_eV": null}], "formation_energy_with_fermi_level_at_valence_band_top_eV": {"+3": -3.71, "+2": -3.12, "+1": -2.39, "0": null}, "formation_energy_with_fermi_level_in_mid_gap_eV": 0.29, "growth_for_these_energies": {"favours_the_defect": "most", "chemical_potentials_from_elements_at_0_K_eV": {"Sn": -0.3, "Na": -2.71}, "in_equilibrium_with": ["solid SnPO₄ (structure by analogy)"]}, "opposite_growth": {"chemical_potentials_from_elements_at_0_K_eV": {"Sn": -3.89, "Na": -3.18}, "in_equilibrium_with": ["O₂ gas at 1000 K and 1 bar", "solid NaPO₃ from the Materials Project"], "adds_to_formation_energy_eV": 3.11}, "unpaired_electrons": {"+3": 0, "+2": 1, "+1": 0}, "capture_of_a_carrier": {"charge_before": 2, "captures": "electron", "zero_phonon_line_eV": 4.63, "relaxation_energy_eV": 1.26, "mean_phonon_energy_meV": 72, "huang_rhys_factor": 17.6, "classical_barrier_to_nonradiative_capture_eV": 2.24, "emission_peak_if_radiative_eV": 3.37, "emission_width_at_300_K_eV": 0.75}}, "ground_state": {"method": "r²SCAN", "program": "our DFT code", "energy_above_hull_meV_per_atom": 0, "magnetic_order": "none"}, "notes_on_the_results": {"notes": ["Aligned by the mean electrostatic potential, HSE06's valence-band top lies 0.88 eV below r²SCAN's, and its conduction-band bottom 0.28 eV above r²SCAN's, whose gap is 4.20 eV with the supercell's settings. These values leave out spin–orbit coupling, which hardly changes the ground state's gap. Unless it is said below, a deep level stays put while those edges move, so its depth changes by that edge's shift.", "The level (+1/0) isn't settled: at a charge of 0, its electron might trap itself in so polar a crystal, and no distortion that would trap it was calculated. It isn't known whether the defect can turn negative.", "At a charge of +3, it has 6 O at 2.11 to 2.24 Å, where Na had 6 O at 2.45 Å. At a charge of +2, with one unpaired electron and 43% of the atoms' spin on one Sn, it has 6 O at 2.30 to 2.37 Å, where Na had 6 O at 2.45 Å. At a charge of +1, it has 6 O at 2.47 to 2.50 Å, where Na had 6 O at 2.45 Å.", "At a charge of +2 the defect can capture an electron from the conduction-band bottom, which frees 4.63 eV. The atoms then move, by 4.2 amu^½ Å in mass-weighted distance, and give 1.26 eV to phonons, so the emission peaks at 3.37 eV. Of that relaxation, 0.35 eV is the correction for the cell's size, mostly for the ions' polarisation beyond it. The motion and its forces are only those within the cell. By the forces that set off that motion, the phonons' mean energy is 72 meV, and so the Huang–Rhys factor is 18. That makes the band 0.71 eV wide at half its height in the cold, and 0.75 eV at 300 K. The two states' parabolas cross 2.2 eV up, which is the classical barrier to capture without light. Any error in HSE06's gap passes into these energies. Stiff modes rule the phonons' mean energy, so the Huang–Rhys factor is a lower bound. The electron is taken from its band's edge, though by this method it first traps itself in this crystal, by 0.57 eV, which would lower the zero-phonon line by as much. In our tests in GaN, this method's emission peaks were 0.15 to 0.9 eV too low.", "These further numbers aren't settled. With a calculated band mass of 0.47 free-electron masses, a hydrogen-like model would bind the electron at a charge of 0 by roughly 0.15 eV.", "These numbers aren't settled, and are only for information. With the Fermi level at the valence-band top, the formation energy came out at 2.82 eV or less at a charge of 0. A bound isn't a run's energy, but that of the next charge with a weakly bound carrier added.", "O₂ is taken as no richer than at 1000 K and 1 bar, and all else is at 0 K. With the Fermi level less than 2.39 eV above the valence-band top its energy is below zero, so it would form until it had pushed the Fermi level back.", "The size correction reaches 2.6 eV, so the energy at a charge of +3 is less sure. The level (+3/+2) lies inside r²SCAN's own valence band, and would leave the gap if it moved with that edge to HSE06's. The level (+2/+1) lies inside r²SCAN's own valence band, and would leave the gap if it moved with that edge to HSE06's. By this method, the last hole at a charge of +3 and +2 is bound hardly more deeply, if at all, than one that traps itself in the perfect crystal, which gains 0.67 eV with its self-interaction avoided. So it may belong or pass to the host, and those charges may not be stable. The charge +2 is stable by only 0.07 eV, which is within this method's error, so it may not be stable at all. Only the nearest neighbours are listed, so longer bonds may be left out. HSE06 often makes so wide a gap too narrow, by a few tenths of an eV or, in the widest, by over 2 eV, so levels may lie further from one edge or both than is given, and one just inside the true gap may be missed. The edges' error also passes into the formation energies of charged states, and of those with a shallow or localised carrier.", "Another form of this crystal is 1 meV per atom lower, so this one may be unstable to a distortion that this supercell can't hold."], "on_the_method": {"known_error": "This sort of defect wasn't checked systematically, but donors' levels deeper than 0.1 eV were 0.4 eV from measured ones on average, and anion vacancies' 0.6 eV; formation energies were 0.5 eV off for Schottky and Frenkel pairs, nearly all in halides, and a like calculation of neutral oxygen vacancies was 0.8 eV off."}}, "run_times": {"this_property": ["Our DFT code, r²SCAN single point (36 atoms, 25 k-points): 17 s on 4 vCPUs (Intel Xeon).", "Our DFT code, HSE06 single point (36 atoms, 16 k-points): 93 s on 16 vCPUs (Intel Xeon).", "Our DFT code, r²SCAN single point with band energies (36 atoms, 50 k-points, bands at 4 k-points): 30 s on 16 vCPUs (Intel Xeon).", "Our DFT code, r²SCAN DFPT Γ-point phonons, permittivity and Born charges with their ground state (36 atoms, 25 k-points, further k-points of its own for the field's response): 47 s on 16 vCPUs (AMD EPYC).", "pydefect, finite-size charge corrections, 15 runs: 2 to 4 s each on 4 vCPUs (AMD EPYC), summing to 47 s.", "Its runs, timed or not, include those on the perfect crystal, and any on an element, but not those behind its hull of competing phases."]}}